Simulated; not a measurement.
{"formula": "BaLa2O4", "space_group": "Fd-3m", "property": "point defect", "of": {"defect": "O vacancy"}, "method": {"name": "DD-RSH-CAM supercell at one k-point, with the atoms held where r²SCAN left them after a search in PBEsol, and corrected for its size", "program": "VASP 6.6.1, with our DFT code for the band gap and the permittivities, and pydefect 0.10.1 for the correction", "known_error": "Seven anion vacancies' levels were 0.2 eV from measured ones on average."}, "notes": ["Charges from +2 to 0 were calculated, in a supercell of 56 atoms whose images lie 10.5 Å apart. There, at one mean-value k-point, away from Γ, VASP relaxed five defect structures with PBEsol, and then, with r²SCAN, the best at each charge that the defect held. A relaxation stops, often at its first step in the second functional, once it is predicted to gain under 4 meV more in the first or 8 meV in the second, and that gain is counted. One that runs out of steps may have up to 50 meV left. The size correction (after Kumagai and Oba) uses a static permittivity of 18.3.", "In our tests on nine oxides of Zn, Cd or main-group metals, DD-RSH-CAM's gap was always wider than the measured one, by 0.7 eV on average. So this gap may be too wide, and levels may lie nearer one edge or both than is given.", "The remaining notes are on the crystal's structure and ground state.", "The gap in r²SCAN is typically 20 to 30% too narrow, by our tests."], "caution": "Some of these results are doubtful; see the notes after them.", "structure": {"origin_choice": 2, "cell": {"a": 10.492}, "sites": [["Ba", "8a", 0.125, 0.125, 0.125], ["La", "16d", 0.5, 0.5, 0.5], ["O", "32e", 0.2679, 0.2679, 0.2679]], "relaxed_in": "r²SCAN", "starting_structure": "a calculated one from the Materials Project"}, "values": {"host_band_gap_eV": 6.2, "stable_charges": [2, 1, 0], "further_charges_may_be_stable": true, "transition_levels": [{"charges": "+2/+1", "above_valence_band_eV": 3.63, "below_conduction_band_eV": 2.57}, {"charges": "+1/0", "above_valence_band_eV": 4.98, "below_conduction_band_eV": 1.22}]}, "ground_state": {"method": "r²SCAN", "program": "our DFT code", "energy_above_hull_meV_per_atom": 22, "magnetic_order": "none"}, "notes_on_the_results": {"notes": ["VASP then ran DD-RSH-CAM on three of the defect's structures and on the perfect cell, with the atoms held. Those are the states that were stable in r²SCAN or might become so, and the hybrid hasn't tested any other charge. The valence-band top is the perfect cell's highest level, moved by r²SCAN's step from its k-point to the true top, and the gap of 6.2 eV is DD-RSH-CAM's by our DFT code. DD-RSH-CAM's share of exact exchange falls from 100% at short range to 27% at long range, which is the inverse of the crystal's electronic permittivity, and is half way between at 0.4 Å.", "As the Fermi level rises through the gap, the defect's charge goes from +2 to +1, then 0. (+2/+1) lies 3.63 eV above the valence-band top and 2.57 eV below the conduction-band bottom. (+1/0) lies 4.98 eV above the valence-band top and 1.22 eV below the conduction-band bottom. No negative state was found to be stable in the gap.", "Counting from the valence-band top, the study from r²SCAN's energies, in HSE06's gap of 4.8 eV, has (+2/+1) at 2.66 eV; (+1/0) at 4.02 eV. That puts (+2/+1) 2.18 eV and (+1/0) 0.82 eV below HSE06's conduction-band bottom.", "At a charge of +2, its 3 nearest La (at first 2.45 Å away) move about 0.2 Å outwards, and its nearest Ba (at first 2.60 Å away) moves about 0.2 Å outwards. At a charge of +1, with one unpaired electron and 71% of the atoms' spin on one Ba and three La, its 3 nearest La (at first 2.45 Å away) move about 0.15 Å outwards, and its nearest Ba (at first 2.60 Å away) moves about 0.15 Å outwards. At a charge of 0, its 3 nearest La (at first 2.45 Å away) move about 0.1 Å outwards, and its nearest Ba (at first 2.60 Å away) moves about 0.2 Å outwards.", "Much of the conduction-band bottom lies on La, whose 4f levels r²SCAN misplaces, so the defect's levels are less sure than usual. No run was made at a negative charge, since the search stops where PBEsol shows no level of the defect's own for more electrons, so such a state isn't ruled out.", "The remaining notes are on the crystal's structure and ground state.", "The crystal lies 22 meV per atom above another structure of this formula, one from the Materials Project in space group Pnma."]}, "run_times": {"this_property": ["Our DFT code, r²SCAN DFPT permittivity and Born charges with their ground state (14 atoms, 3×3×3 k-mesh, further k-points of its own for the field's response): 31 s on 4 vCPUs (AMD EPYC).", "Our DFT code, RPA@r²SCAN dielectric matrix at one q-point with its ground state (14 atoms, 4 k-points, 1,204 empty bands, 150 eV screening cutoff): 38 s on 16 vCPUs (Intel Xeon).", "Our DFT code, DD-RSH-CAM single point (14 atoms, 16 k-points): 22 s on 16 vCPUs (AMD EPYC).", "Our DFT code, DD-RSH-CAM's screened stand-in single point with band energies (14 atoms, 16 k-points, bands at 1 k-point): 17 s on 16 vCPUs (AMD EPYC).", "Our DFT code, r²SCAN single point (14 atoms, 3×3×3 k-mesh): 4 s on 4 vCPUs (Intel Xeon 6975P-C).", "Our DFT code, HSE06 single point with band energies (14 atoms, 16 k-points, bands at 1 k-point): 26 s on 16 vCPUs (AMD EPYC).", "Our DFT code, r²SCAN single point with band energies (14 atoms, 4×4×4 k-mesh, bands at 4 k-points): 9 s on 4 vCPUs (AMD EPYC).", "Our DFT code, r²SCAN DFPT Γ-point phonons, permittivity and Born charges with their ground state (14 atoms, 3×3×3 k-mesh, further k-points of its own for the field's response): 16 s on 16 vCPUs (AMD EPYC).", "pydefect, finite-size charge corrections, 7 runs: 2 to 3 s each on 4 vCPUs (AMD EPYC), summing to 16 s.", "Its runs, timed or not, include those on the perfect crystal, and the semilocal search for the defect's structures."]}}